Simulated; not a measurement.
{"formula": "RbCeZn2Br8", "space_group": "R-3", "property": "Bader charges", "method": {"name": "r²SCAN+U (U = 1 eV on Ce), with Bader's analysis of the density", "program": "our DFT code", "known_error": "In our tests on over 100 crystals, our DFT code's and VASP's mean charges of an element differed by 0.01 e in the median, and by about 0.3 e at most, in perchlorates, where our DFT code's match a calculation with all the electrons."}, "notes": ["A Bader charge is not an oxidation state: in a salt it's usually smaller, and in an alloy it also counts how the atoms share the space.", "Our own script averages the atoms' charges, and gives any maximum of the density on a bond between two like atoms of a non-metal or metalloid to those atoms.", "The remaining notes are on the crystal's structure and ground state.", "In our tests on UO₂, CeO₂ and CeF₃, the gap in r²SCAN+U was about 1 to 3 eV too narrow (against the measured gaps in Chen and Kaltsoyannis, J. Phys. Chem. C 126, 11426, 2022; Lukens et al., Chemical Science, 2023; and Itoh et al., Journal of Luminescence, 2009).", "r²SCAN+U can choose the wrong magnetic order, or give one to a crystal that really has none."], "caution": "The crystal's structure or ground state is in some doubt; see the notes after the results.", "values": {"mean_charges_e": {"Rb": 0.9, "Ce": 2.02, "Zn": 1.03, "Br": -0.62}, "mean_basin_volumes_Å3": {"Rb": 33.5, "Ce": 21.3, "Zn": 13.9, "Br": 40.3}}, "structure": {"cell": {"a": 6.86, "c": 29.91}, "sites": [["Rb", "3a", 0, 0, 0], ["Ce", "3b", 0, 0, 0.5], ["Zn", "6c", 0, 0, 0.2537], ["Br", "6c", 0, 0, 0.3314], ["Br", "18f", 0.0094, 0.3256, 0.8908]], "relaxed_in": "r²SCAN+U (U = 1 eV on Ce)", "starting_structure": "a calculated one from the Alexandria database"}, "ground_state": {"method": "r²SCAN+U", "program": "our DFT code", "energy_above_hull_meV_per_atom": 46, "magnetic_order": "ferromagnetic", "kind_of_order_is_decided_in_this_method": false}, "notes_on_the_results": {"notes": ["The remaining notes are on the crystal's structure and ground state.", "The magnetic order is undecided, since the lowest states are too close to rank with confidence."]}, "run_times": {"this_property": ["Our DFT code, r²SCAN+U single point with Bader charges (12 atoms, 128 k-points, spin-polarised): 86 s on 16 vCPUs (Intel Xeon)."]}}